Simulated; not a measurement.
{"formula": "ScMg2", "space_group": "C2/m", "property": "magnetic ground state among collinear orders", "method": {"name": "r²SCAN", "program": "dft", "known_error": "On metals with no moment on V to Ni or in an f shell in our tests, it told rightly whether a magnet has a net moment or is an antiferromagnet in 4 of 7, gave moments to 7 of 18 that have no magnetic order, and made weak magnets' moments several times too large. Its competing phases and elements may have used any of our builds. Put on one zero, their energies agreed within 0.13 meV per atom in nine of ten, but about one magnetic run in fifty ended in another state."}, "notes": ["The moments are spins alone, and a site's is that within a sphere whose radius is about 0.4 of its atom's shortest bond.", "r²SCAN can give a metal moments that are too large, or that the real one lacks, and can choose the wrong order."], "caution": "Some of these results are doubtful; see the notes after them.", "structure": {"cell": {"a": 11.746, "b": 3.222, "c": 7.684, "beta": 105.22}, "sites": [["Sc", "4i", 0.1397, 0, 0.0293], ["Mg", "4i", 0.1926, 0, 0.6374], ["Mg", "4i", 0.4726, 0, 0.6943]], "relaxed_in": "r²SCAN", "starting_structure": "a calculated one from the Alexandria database"}, "values": {"magnetic_order": "antiferromagnetic", "kind_of_order_is_decided_in_this_method": true, "net_moment_μB_per_formula_unit": 0.0, "site_moments_μB": {"Sc": [0.4, -0.4]}, "list_of_orders": [{"order": "the ground state's order (spins opposed in none of the Sc–Sc pairs at 3.20 Å and all at 7.24 Å)", "energy_meV_per_magnetic_atom": -4.4}, {"order": "parallel spins", "energy_meV_per_magnetic_atom": 0}, {"order": "spins opposed in 1/5 of the Sc–Sc pairs at 3.20 Å and all at 7.24 Å", "energy_meV_per_magnetic_atom": 1.7}, {"order": "spins opposed in 1/5 of the Sc–Sc pairs at 3.20 Å and none at 7.24 Å", "energy_meV_per_magnetic_atom": 2.1}]}, "ground_state": {"method": "r²SCAN", "program": "dft", "energy_above_hull_meV_per_atom": 16}, "notes_on_the_results": {"notes": ["By their coarse meshes of k-points, the list's energies can be several meV off.", "Another structure of this formula, one built by analogy in space group I4/mmm, lies 10 meV per atom below the crystal.", "Spins are parallel out to 6.44 Å, and opposed in half of the Sc–Sc pairs at 7.19 Å and in none at 7.61 Å. The spins form alternating (001) layers, 7.4 Å apart.", "This is the lowest state found from 12 collinear starts. The list's distances and energies, per Sc, are from rougher runs with fewer k-points, on the structure relaxed from parallel spins. With the two compared states relaxed and with the full k-points, this state lies 5.9 meV per Sc below parallel spins. The list leaves out further states, from +10.2 up."]}}